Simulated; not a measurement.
{"formula": "Y4PSe2", "space_group": "R-3m", "property": "magnetic moments under pressure", "method": {"name": "r²SCAN+rVV10, from cells of slightly less and more volume with the shape and atoms relaxed, at 0 K", "program": "dft", "known_error": "In our tests of r²SCAN on three strongly magnetic metals, the net moment's fall with pressure was within 12% of the measured one in two of them, but three times too small in YFe₂, and in 29 crystals whose d ln m/d ln V was 1 or more, another meta-GGA found no magnetic order in half, and typically differed by a factor of two in the rest."}, "notes": ["The remaining notes are on the crystal's structure and ground state.", "r²SCAN+rVV10 can give a metal moments that are too large, or that the real one lacks, and can choose the wrong order."], "caution": "The crystal's structure or ground state is in some doubt; see the notes after the results.", "values": {"log_moment_slope_with_log_volume": -0.44, "hydrostatic_bulk_modulus_GPa": 73.6}, "structure": {"cell": {"a": 3.947, "c": 39.36}, "sites": [["Y", "6c", 0, 0, 0.1311], ["Y", "6c", 0, 0, 0.2939], ["P", "3a", 0, 0, 0], ["Se", "6c", 0, 0, 0.4191]], "relaxed_in": "r²SCAN+rVV10", "starting_structure": "a calculated one from the Alexandria database"}, "ground_state": {"method": "r²SCAN+rVV10", "program": "dft", "energy_above_hull_meV_per_atom": 19, "magnetic_order": "antiferromagnetic", "kind_of_order_is_decided_in_this_method": false}, "notes_on_the_results": {"notes": ["With 2% less and more volume (steps of 0.02 in ln V), and the shape and atoms relaxed, in the same magnetic order, the pressure changes by +1.53 and −1.41 GPa, which is a bulk modulus of 73.6 GPa. Each 1% of volume changes a by 0.35% and c by 0.30%.", "The integral of the spin density's size, which is 0.22 μB per atom, changes by +0.77% when squeezed and by −0.99% when stretched, so d ln m/d ln V is −0.44.", "The remaining notes are on the crystal's structure and ground state.", "The magnetic order is undecided, since the lowest states are too close to rank with confidence."]}, "run_times": {"this_property": ["r²SCAN+rVV10 relaxation in a fixed cell, 5 runs (14 atoms, 361 k-points, spin-polarised): from 37 s (3 steps) to 52 s (2 steps) on 16 vCPUs, summing to 3.8 min."]}}